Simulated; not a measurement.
{"formula": "Sn4As3", "space_group": "R-3m", "property": "cell", "units": {"volume": "Å³ per atom", "a": "Å", "c": "Å"}, "notes": ["A calculated cell leaves out zero-point and thermal expansion, unless its method names them.", "The starting structure is a calculated one from the Materials Project, with 7 atoms in the primitive cell.", "A method without structure_from relaxed the crystal itself. Its time sums all of its runs on this crystal, with any search of magnetic orders. A method with structure_from starts from that ground state, whose runs its time leaves out, and so does one with relaxed_again_from, which then relaxes the crystal by its own method. Runs on elements and free atoms, which many crystals share, are mostly left out too. Machines differ, so like runs' times can differ severalfold. K-points are counted before symmetry."], "calculated": {"the local density approximation": [{"method": "LDA", "program": "our DFT code", "values": {"volume": 24.04, "a": 4.051, "c": 35.523}, "vCPU_hours": 0.2, "longest_run": "Our DFT code, LDA single point (7 atoms, 675 k-points): 43 s on 4 vCPUs (Intel Xeon)"}], "GGAs": [{"method": "AM05", "program": "VASP 6.6.1", "values": {"volume": 24.64, "a": 4.08, "c": 35.889}}, {"method": "BLYP", "program": "our DFT code", "values": {"volume": 29.23, "a": 4.257, "c": 39.115}, "vCPU_hours": 0.26, "longest_run": "Our DFT code, BLYP relaxation (7 atoms, 256 k-points, 8 steps): 52 s on 4 vCPUs (Intel Xeon)"}, {"method": "PBE", "program": "our DFT code", "values": {"volume": 26.15, "a": 4.15, "c": 36.819}, "vCPU_hours": 0.13, "longest_run": "Our DFT code, PBE relaxation (7 atoms, 256 k-points, 6 steps): 44 s on 4 vCPUs (Intel Xeon)"}, {"method": "PBEsol", "program": "our DFT code", "values": {"volume": 24.66, "a": 4.083, "c": 35.86}, "vCPU_hours": 0.19, "longest_run": "Our DFT code, PBEsol relaxation (7 atoms, 256 k-points, 7 steps): 49 s on 4 vCPUs (Intel Xeon)"}, {"method": "revPBE", "program": "our DFT code", "values": {"volume": 26.8, "a": 4.177, "c": 37.243}, "vCPU_hours": 0.22, "longest_run": "Our DFT code, revPBE relaxation (7 atoms, 256 k-points, 7 steps): 50 s on 4 vCPUs (Intel Xeon)"}, {"method": "RPBE", "program": "our DFT code", "values": {"volume": 27.02, "a": 4.188, "c": 37.346}, "vCPU_hours": 0.26, "longest_run": "Our DFT code, RPBE single point with band energies (7 atoms, 338 k-points, bands at 144 k-points): 66 s on 4 vCPUs (Intel Xeon)"}], "GGAs with dispersion forces": [{"method": "BEEF-vdW", "program": "VASP 6.6.1", "values": {"volume": 27.28, "a": 4.189, "c": 37.699}}, {"method": "optB86b-vdW", "program": "VASP 6.6.1", "values": {"volume": 25.39, "a": 4.117, "c": 36.315}}, {"method": "optB88-vdW", "program": "VASP 6.6.1", "values": {"volume": 26.21, "a": 4.152, "c": 36.858}}, {"method": "PBE+D3", "program": "our DFT code", "values": {"volume": 24.85, "a": 4.093, "c": 35.957}, "vCPU_hours": 0.24, "longest_run": "Our DFT code, PBE+D3 single point with band energies (7 atoms, 338 k-points, bands at 140 k-points): 55 s on 4 vCPUs (Intel Xeon)"}, {"method": "rev-vdW-DF2", "program": "VASP 6.6.1", "values": {"volume": 25.62, "a": 4.128, "c": 36.455}}, {"method": "revPBE+D3", "program": "our DFT code", "values": {"volume": 24.29, "a": 4.066, "c": 35.62}, "vCPU_hours": 0.24, "longest_run": "Our DFT code, revPBE+D3 single point with band energies (7 atoms, 338 k-points, bands at 140 k-points): 64 s on 4 vCPUs (Intel Xeon)"}, {"method": "rVV10", "program": "VASP 6.6.1", "values": {"volume": 27.13, "a": 4.197, "c": 37.338}}, {"method": "vdW-DF-cx", "program": "VASP 6.6.1", "values": {"volume": 24.87, "a": 4.093, "c": 36}}, {"method": "vdW-DF2", "program": "VASP 6.6.1", "values": {"volume": 30.47, "a": 4.32, "c": 39.584}}, {"method": "vdW-DF3-opt2", "program": "VASP 6.6.1", "values": {"volume": 25.5, "a": 4.123, "c": 36.382}}], "meta-GGAs": [{"method": "LAK", "program": "VASP 6.6.1", "values": {"volume": 28.19, "a": 4.205, "c": 38.648}, "notes_on_the_results": {"notes": ["With the PAW file Sn_sv_GW, LAK's forces can be rough on this run's grid, so the atoms' positions and the cell may be slightly off."]}}, {"method": "MS2", "program": "VASP 6.6.1", "values": {"volume": 24.52, "a": 4.074, "c": 35.828}}, {"method": "OFR2", "program": "VASP 6.6.1", "values": {"volume": 24.64, "a": 4.079, "c": 35.912}}, {"method": "r²SCAN", "program": "our DFT code", "values": {"volume": 25.4, "a": 4.111, "c": 36.438}, "vCPU_hours": 0.14, "longest_run": "Our DFT code, r²SCAN relaxation (7 atoms, 256 k-points, 5 steps): 50 s on 4 vCPUs (AMD EPYC 7R43)"}, {"method": "r²SCAN+D3", "program": "our DFT code", "values": {"volume": 24.82, "a": 4.086, "c": 36.047}, "vCPU_hours": 0.16, "longest_run": "Our DFT code, r²SCAN+D3 relaxation (7 atoms, 256 k-points, 6 steps): 48 s on 4 vCPUs (Intel Xeon)"}, {"method": "r²SCAN+D4", "program": "our DFT code", "values": {"volume": 24.98, "a": 4.093, "c": 36.153}, "vCPU_hours": 0.12, "longest_run": "Our DFT code, r²SCAN+D4 single point (7 atoms, 64 k-points, spin-polarised): 26 s on 4 vCPUs (Intel Xeon)"}, {"method": "r²SCAN+rVV10", "program": "our DFT code", "values": {"volume": 24.93, "a": 4.092, "c": 36.103}, "vCPU_hours": 0.6, "longest_run": "Our DFT code, r²SCAN+rVV10 single point with band energies (7 atoms, 338 k-points, bands at 140 k-points): 61 s on 16 vCPUs (Intel Xeon)"}, {"method": "SCAN", "program": "VASP 6.6.1", "values": {"volume": 25.14, "a": 4.102, "c": 36.229}}], "hybrid functionals": [{"method": "B3LYP", "program": "our DFT code", "values": {"volume": 28.0, "a": 4.186, "c": 38.751}, "vCPU_hours": 1.5, "longest_run": "Our DFT code, B3LYP relaxation (7 atoms, 100 k-points, 7 steps): 3.6 min on 16 vCPUs (AMD EPYC)"}, {"method": "HSE06", "program": "our DFT code", "values": {"volume": 25.6, "a": 4.092, "c": 37.061}, "vCPU_hours": 1.3, "longest_run": "Our DFT code, HSE06 relaxation (7 atoms, 100 k-points, 6 steps): 3.9 min on 16 vCPUs (Intel Xeon)"}, {"method": "HSE06+D3", "program": "our DFT code", "values": {"volume": 24.02, "a": 4.009, "c": 36.244}, "vCPU_hours": 1.6, "longest_run": "Our DFT code, HSE06+D3 relaxation (7 atoms, 100 k-points, 7 steps): 4.5 min on 16 vCPUs (AMD EPYC)"}, {"method": "HSEsol", "program": "our DFT code", "values": {"volume": 24.71, "a": 4.046, "c": 36.599}, "vCPU_hours": 8.0, "longest_run": "Our DFT code, HSEsol relaxation (7 atoms, 100 k-points, 6 steps): 29 min on 16 vCPUs (Intel Xeon)"}, {"method": "PBE0", "program": "our DFT code", "values": {"volume": 25.64, "a": 4.091, "c": 37.147}, "vCPU_hours": 9.8, "longest_run": "Our DFT code, PBE0 relaxation (7 atoms, 100 k-points, 6 steps): 36 min on 16 vCPUs (Intel Xeon)"}, {"method": "r²SCAN0", "program": "our DFT code", "values": {"volume": 25.37, "a": 4.078, "c": 36.995}, "vCPU_hours": 8.4, "longest_run": "Our DFT code, r²SCAN0 relaxation (7 atoms, 100 k-points, 6 steps): 31 min on 16 vCPUs (Intel Xeon)"}, {"method": "r²SCANh", "program": "our DFT code", "values": {"volume": 25.58, "a": 4.092, "c": 37.05}, "vCPU_hours": 13, "longest_run": "Our DFT code, r²SCANh relaxation (7 atoms, 100 k-points, 6 steps): 50 min on 16 vCPUs (Intel Xeon)"}]}, "without_a_value": [{"methods": ["revTPSS in VASP"], "why": "Our set-up doesn't run it."}, {"methods": ["r²SCAN-L in VASP"], "why": "Our set-up doesn't run it."}]}